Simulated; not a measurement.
{"material": "amorphous Ba₀.₅Ge₀.₅O₁.₀₉N₀.₂₇ on GaN", "family": "amorphous insulators on GaN and silicon carbide", "design": {"channel": "GaN", "host": "Ba", "guest": "Ge", "share": 0.5, "nitrogen": 0.2}, "what": "one periodic stack of amorphous Ba₀.₅Ge₀.₅O₁.₀₉N₀.₂₇ and GaN(0001), with two interfaces", "formula": "Ba23Ga120Ge23H18N134O57", "method": "Quenched from the melt with the learned potential PET-MAD, and partly relaxed in r²SCAN with the channel's inner planes held. The barriers use this stack's line-up, HSE06 edges for the channel, and dielectric-dependent PBE0 edges for the vibrating glass. The channel is two mirrored halves, whose backs are capped with hydrogen and face each other across a gap.", "check_against_measurements": {"summary": "Barriers for holes were compared with 18 photoemission values from three groups, mostly of simple oxides on GaN. A change of insulator within one group's values was 0.63 eV off, against 1.03 eV for predicting no change, but among the metal oxides alone it was hardly better than predicting no change. Barriers for electrons failed the same check (1.6 eV off, no better than no change), and oxynitrides, the interface's own dipole and the other properties are unchecked.", "properties": {"barrier for holes": {"bar": "missed, with an error in a change of 0.63 eV, where 0.5 was allowed and predicting no change gives 1.03", "least_change_taken_as_resolved": "0.65 eV"}}, "failed": {"barrier for electrons": "an error in a change of 1.63 eV, against a bar of 0.50 and 1.60 for predicting no change"}}, "known_limit": "Against 12 measured cases on GaN and SiC, ten of this method's conduction edges were within about 0.8 eV, as often high as low. MgO's was about 3 eV too low, and that of an oxide of Al and Ti 1.5 eV too high. So a change in the barrier for electrons between insulators was no better than predicting none.", "caveats": ["By our own rule, a cell is partly crystallised if its cations' strongest Bragg peak is over half a perfect crystal's. Glassy ones have 0.15 to 0.4 of it, and some lie between.", "The hybrid's gaps of these glasses can miss those of real films by about 2 eV either way. Silica's is 9.9 eV against a measured 8.9 (Afanas'ev and Stesmans, 2000), and MgO's barriers on GaN are 2.3 eV for holes and 0.1 for electrons, against a measured 1.2 and 2.8 (Supardan and colleagues, 2019)."], "quench_ps": 13.8, "partly_crystallised": false, "strongest_bragg_peak_of_the_cations": 0.266, "barriers_ev": {"electrons": null, "holes": null}, "r2scan_gap_at_one_k_point_ev": 0.073, "largest_force_left_ev_angstrom": 2.585, "structure_from_learned_potential": {"lattice_angstrom": [[9.567, 5.524, 0.0], [-9.567, 5.524, 0.0], [0.0, 0.0, 51.378]], "sites_fractional": [["Ga", 0.0007, 0.5001, 0.5442], ["Ga", 0.1641, 0.8344, 0.5457], ["Ga", 0.9971, 0.9998, 0.5455], ["Ga", 0.1636, 0.3295, 0.5456], ["Ga", 0.3304, 0.6642, 0.5453], ["Ga", 0.3334, 0.165, 0.5471], ["Ga", 0.5037, 0.5008, 0.5441], ["Ga", 0.6617, 0.834, 0.547], ["Ga", 0.4945, 0.9956, 0.5469], ["Ga", 0.666, 0.3323, 0.5446], ["Ga", 0.8328, 0.6686, 0.5425], ["Ga", 0.8307, 0.1657, 0.5456], ["N", 0.1654, 0.6679, 0.5335], ["N", 0.3314, 0.9995, 0.5334], ["N", 0.1672, 0.1647, 0.5339], ["N", 0.3325, 0.4964, 0.5343], ["N", 0.4963, 0.8317, 0.5331], ["N", 0.4994, 0.3309, 0.5336], ["N", 0.6664, 0.6704, 0.533], ["N", 0.8293, 0.9989, 0.5337], ["N", 0.6627, 0.1643, 0.5344], ["N", 0.8318, 0.4996, 0.533], ["N", 0.9984, 0.8346, 0.5329], ["N", 0.9993, 0.3325, 0.5328], ["Ga", 0.167, 0.6675, 0.4953], ["Ga", 0.3336, 0.0002, 0.4957], ["Ga", 0.1672, 0.1663, 0.4957], ["Ga", 0.3328, 0.4994, 0.4955], ["Ga", 0.4999, 0.8336, 0.4955], ["Ga", 0.4993, 0.3321, 0.4953], ["Ga", 0.6664, 0.6681, 0.4949], ["Ga", 0.8325, 0.9995, 0.4956], ["Ga", 0.6659, 0.1655, 0.4956], ["Ga", 0.8331, 0.4996, 0.4947], ["Ga", 0.0008, 0.8344, 0.4949], ["Ga", 0.0, 0.3328, 0.4951], ["N", 0.0, 0.5, 0.4831], ["N", 0.1667, 0.8333, 0.4831], ["N", 0.0, 0.0, 0.4831], ["N", 0.1667, 0.3333, 0.4831], ["N", 0.3333, 0.6667, 0.4831], ["N", 0.3333, 0.1667, 0.4831], ["N", 0.5, 0.5, 0.4831], ["N", 0.6667, 0.8333, 0.4831], ["N", 0.5, 0.0, 0.4831], ["N", 0.6667, 0.3333, 0.4831], ["N", 0.8333, 0.6667, 0.4831], ["N", 0.8333, 0.1667, 0.4831], ["Ga", 0.0, 0.5, 0.445], ["Ga", 0.1667, 0.8333, 0.445], ["Ga", 0.0, 0.0, 0.445], ["Ga", 0.1667, 0.3333, 0.445], ["Ga", 0.3333, 0.6667, 0.445], ["Ga", 0.3333, 0.1667, 0.445], ["Ga", 0.5, 0.5, 0.445], ["Ga", 0.6667, 0.8333, 0.445], ["Ga", 0.5, 0.0, 0.445], ["Ga", 0.6667, 0.3333, 0.445], ["Ga", 0.8333, 0.6667, 0.445], ["Ga", 0.8333, 0.1667, 0.445], ["N", 0.1667, 0.6667, 0.4325], ["N", 0.3333, 1.0, 0.4325], ["N", 0.1667, 0.1667, 0.4325], ["N", 0.3333, 0.5, 0.4325], ["N", 0.5, 0.8333, 0.4325], ["N", 0.5, 0.3333, 0.4325], ["N", 0.6667, 0.6667, 0.4325], ["N", 0.8333, 1.0, 0.4325], ["N", 0.6667, 0.1667, 0.4325], ["N", 0.8333, 0.5, 0.4325], ["N", 0.0, 0.8333, 0.4325], ["N", 1.0, 0.3333, 0.4325], ["Ga", 0.1667, 0.6667, 0.3944], ["Ga", 0.3333, 1.0, 0.3944], ["Ga", 0.1667, 0.1667, 0.3944], ["Ga", 0.3333, 0.5, 0.3944], ["Ga", 0.5, 0.8333, 0.3944], ["Ga", 0.5, 0.3333, 0.3944], ["Ga", 0.6667, 0.6667, 0.3944], ["Ga", 0.8333, 1.0, 0.3944], ["Ga", 0.6667, 0.1667, 0.3944], ["Ga", 0.8333, 0.5, 0.3944], ["Ga", 0.0, 0.8333, 0.3944], ["Ga", 1.0, 0.3333, 0.3944], ["N", 0.0, 0.5, 0.382], ["N", 0.1667, 0.8333, 0.382], ["N", 0.0, 0.0, 0.382], ["N", 0.1667, 0.3333, 0.382], ["N", 0.3333, 0.6667, 0.382], ["N", 0.3333, 0.1667, 0.382], ["N", 0.5, 0.5, 0.382], ["N", 0.6667, 0.8333, 0.382], ["N", 0.5, 0.0, 0.382], ["N", 0.6667, 0.3333, 0.382], ["N", 0.8333, 0.6667, 0.382], ["N", 0.8333, 0.1667, 0.382], ["Ga", 0.0, 0.5, 0.3439], ["Ga", 0.1667, 0.8333, 0.3439], ["Ga", 0.0, 0.0, 0.3439], ["Ga", 0.1667, 0.3333, 0.3439], ["Ga", 0.3333, 0.6667, 0.3439], ["Ga", 0.3333, 0.1667, 0.3439], ["Ga", 0.5, 0.5, 0.3439], ["Ga", 0.6667, 0.8333, 0.3439], ["Ga", 0.5, 0.0, 0.3439], ["Ga", 0.6667, 0.3333, 0.3439], ["Ga", 0.8333, 0.6667, 0.3439], ["Ga", 0.8333, 0.1667, 0.3439], ["N", 0.1667, 0.6667, 0.3314], ["N", 0.3333, 1.0, 0.3314], ["N", 0.1667, 0.1667, 0.3314], ["N", 0.3333, 0.5, 0.3314], ["N", 0.5, 0.8333, 0.3314], ["N", 0.5, 0.3333, 0.3314], ["N", 0.6667, 0.6667, 0.3314], ["N", 0.8333, 1.0, 0.3314], ["N", 0.6667, 0.1667, 0.3314], ["N", 0.8333, 0.5, 0.3314], ["N", 0.0, 0.8333, 0.3314], ["N", 1.0, 0.3333, 0.3314], ["H", 0.3333, 1.0, 0.3116], ["H", 0.1667, 0.1667, 0.3116], ["H", 0.3333, 0.5, 0.3116], ["H", 0.5, 0.8333, 0.3116], ["H", 0.6667, 0.6667, 0.3116], ["H", 0.6667, 0.1667, 0.3116], ["H", 0.8333, 0.5, 0.3116], ["H", 0.0, 0.8333, 0.3116], ["H", 1.0, 0.3333, 0.3116], ["Ga", 0.0033, 0.5021, 0.0012], ["Ga", 0.1705, 0.8406, 0.0005], ["Ga", 0.0006, 0.002, 0.0005], ["Ga", 0.1664, 0.3364, 0.0099], ["Ga", 0.3281, 0.6701, 0.9995], ["Ga", 0.3427, 0.1693, 0.9999], ["Ga", 0.4991, 0.501, 0.997], ["Ga", 0.6697, 0.8344, 0.0011], ["Ga", 0.5034, 0.0015, 0.9995], ["Ga", 0.6716, 0.3339, 0.0024], ["Ga", 0.8408, 0.67, 0.9987], ["Ga", 0.833, 0.1651, 0.0022], ["N", 0.1662, 0.6711, 0.0127], ["N", 0.3382, 0.0036, 0.0129], ["N", 0.1723, 0.1692, 0.0115], ["N", 0.3356, 0.5053, 0.0117], ["N", 0.4995, 0.8317, 0.0114], ["N", 0.5037, 0.3389, 0.0115], ["N", 0.6685, 0.6643, 0.0104], ["N", 0.8351, 0.0001, 0.0136], ["N", 0.6665, 0.1648, 0.0135], ["N", 0.8375, 0.5045, 0.0127], ["N", 0.0012, 0.8367, 0.0122], ["N", 0.9981, 0.3332, 0.0147], ["Ga", 0.1668, 0.6675, 0.0508], ["Ga", 0.3343, 0.0001, 0.0508], ["Ga", 0.1674, 0.1639, 0.0516], ["Ga", 0.3375, 0.5043, 0.0514], ["Ga", 0.5001, 0.8339, 0.0503], ["Ga", 0.5005, 0.3344, 0.0503], ["Ga", 0.6675, 0.666, 0.0498], ["Ga", 0.8334, 0.9999, 0.0513], ["Ga", 0.6657, 0.1657, 0.0512], ["Ga", 0.834, 0.5014, 0.0508], ["Ga", 0.9998, 0.8328, 0.0506], ["Ga", 0.997, 0.3333, 0.0526], ["N", 0.0, 0.5, 0.063], ["N", 0.1667, 0.8333, 0.063], ["N", 0.0, 0.0, 0.063], ["N", 0.1667, 0.3333, 0.063], ["N", 0.3333, 0.6667, 0.063], ["N", 0.3333, 0.1667, 0.063], ["N", 0.5, 0.5, 0.063], ["N", 0.6667, 0.8333, 0.063], ["N", 0.5, 0.0, 0.063], ["N", 0.6667, 0.3333, 0.063], ["N", 0.8333, 0.6667, 0.063], ["N", 0.8333, 0.1667, 0.063], ["Ga", 0.0, 0.5, 0.1011], ["Ga", 0.1667, 0.8333, 0.1011], ["Ga", 0.0, 0.0, 0.1011], ["Ga", 0.1667, 0.3333, 0.1011], ["Ga", 0.3333, 0.6667, 0.1011], ["Ga", 0.3333, 0.1667, 0.1011], ["Ga", 0.5, 0.5, 0.1011], ["Ga", 0.6667, 0.8333, 0.1011], ["Ga", 0.5, 0.0, 0.1011], ["Ga", 0.6667, 0.3333, 0.1011], ["Ga", 0.8333, 0.6667, 0.1011], ["Ga", 0.8333, 0.1667, 0.1011], ["N", 0.1667, 0.6667, 0.1136], ["N", 0.3333, 1.0, 0.1136], ["N", 0.1667, 0.1667, 0.1136], ["N", 0.3333, 0.5, 0.1136], ["N", 0.5, 0.8333, 0.1136], ["N", 0.5, 0.3333, 0.1136], ["N", 0.6667, 0.6667, 0.1136], ["N", 0.8333, 1.0, 0.1136], ["N", 0.6667, 0.1667, 0.1136], ["N", 0.8333, 0.5, 0.1136], ["N", 0.0, 0.8333, 0.1136], ["N", 1.0, 0.3333, 0.1136], ["Ga", 0.1667, 0.6667, 0.1516], ["Ga", 0.3333, 1.0, 0.1516], ["Ga", 0.1667, 0.1667, 0.1516], ["Ga", 0.3333, 0.5, 0.1516], ["Ga", 0.5, 0.8333, 0.1516], ["Ga", 0.5, 0.3333, 0.1516], ["Ga", 0.6667, 0.6667, 0.1516], ["Ga", 0.8333, 1.0, 0.1516], ["Ga", 0.6667, 0.1667, 0.1516], ["Ga", 0.8333, 0.5, 0.1516], ["Ga", 0.0, 0.8333, 0.1516], ["Ga", 1.0, 0.3333, 0.1516], ["N", 0.0, 0.5, 0.1641], ["N", 0.1667, 0.8333, 0.1641], ["N", 0.0, 0.0, 0.1641], ["N", 0.1667, 0.3333, 0.1641], ["N", 0.3333, 0.6667, 0.1641], ["N", 0.3333, 0.1667, 0.1641], ["N", 0.5, 0.5, 0.1641], ["N", 0.6667, 0.8333, 0.1641], ["N", 0.5, 0.0, 0.1641], ["N", 0.6667, 0.3333, 0.1641], ["N", 0.8333, 0.6667, 0.1641], ["N", 0.8333, 0.1667, 0.1641], ["Ga", 0.0, 0.5, 0.2022], ["Ga", 0.1667, 0.8333, 0.2022], ["Ga", 0.0, 0.0, 0.2022], ["Ga", 0.1667, 0.3333, 0.2022], ["Ga", 0.3333, 0.6667, 0.2022], ["Ga", 0.3333, 0.1667, 0.2022], ["Ga", 0.5, 0.5, 0.2022], ["Ga", 0.6667, 0.8333, 0.2022], ["Ga", 0.5, 0.0, 0.2022], ["Ga", 0.6667, 0.3333, 0.2022], ["Ga", 0.8333, 0.6667, 0.2022], ["Ga", 0.8333, 0.1667, 0.2022], ["N", 0.1667, 0.6667, 0.2147], ["N", 0.3333, 1.0, 0.2147], ["N", 0.1667, 0.1667, 0.2147], ["N", 0.3333, 0.5, 0.2147], ["N", 0.5, 0.8333, 0.2147], ["N", 0.5, 0.3333, 0.2147], ["N", 0.6667, 0.6667, 0.2147], ["N", 0.8333, 1.0, 0.2147], ["N", 0.6667, 0.1667, 0.2147], ["N", 0.8333, 0.5, 0.2147], ["N", 0.0, 0.8333, 0.2147], ["N", 1.0, 0.3333, 0.2147], ["H", 0.3333, 1.0, 0.2345], ["H", 0.1667, 0.1667, 0.2345], ["H", 0.3333, 0.5, 0.2345], ["H", 0.5, 0.8333, 0.2345], ["H", 0.6667, 0.6667, 0.2345], ["H", 0.6667, 0.1667, 0.2345], ["H", 0.8333, 0.5, 0.2345], ["H", 0.0, 0.8333, 0.2345], ["H", 1.0, 0.3333, 0.2345], ["Ba", 0.3513, 0.4643, 0.6141], ["Ge", 0.166, 0.8814, 0.7086], ["Ge", 0.8844, 0.8454, 0.7321], ["O", 0.6283, 0.8222, 0.5826], ["Ba", 0.968, 0.4262, 0.8814], ["O", 0.5645, 0.6657, 0.7691], ["Ge", 0.7115, 0.2389, 0.7703], ["Ba", 0.3769, 0.1309, 0.7899], ["Ba", 0.5664, 0.2325, 0.6351], ["Ge", 0.7262, 0.7384, 0.7848], ["O", 0.3537, 0.1682, 0.9627], ["O", 0.0929, 0.7876, 0.6801], ["O", 0.1473, 0.3028, 0.582], ["O", 0.8397, 0.6741, 0.7252], ["O", 0.2881, 0.249, 0.6684], ["O", 0.7212, 0.085, 0.7636], ["Ge", 0.3209, 0.9933, 0.5955], ["O", 0.4264, 0.3428, 0.8213], ["O", 0.8882, 0.3741, 0.7667], ["O", 0.3002, 0.6649, 0.9627], ["O", 0.3733, 0.8774, 0.7902], ["O", 0.3574, 0.159, 0.5834], ["O", 0.8394, 0.6745, 0.5808], ["N", 0.8434, 0.1808, 0.583], ["Ge", 0.9941, 0.3223, 0.6452], ["O", 0.1055, 0.7326, 0.8148], ["Ba", 0.6403, 0.0157, 0.8285], ["O", 0.9678, 0.2621, 0.677], ["Ge", 0.3832, 0.2145, 0.6914], ["O", 0.7707, 0.8129, 0.6732], ["N", 0.141, 0.4487, 0.8164], ["O", 0.6532, 0.4963, 0.6271], ["O", 0.743, 0.2188, 0.8628], ["Ge", 0.99, 0.8466, 0.5956], ["Ba", 0.7911, 0.1706, 0.7121], ["O", 0.8898, 0.8618, 0.8714], ["Ba", 0.4986, 0.7004, 0.9338], ["O", 0.8106, 0.3311, 0.9204], ["Ge", 0.1524, 0.1414, 0.7355], ["N", 0.182, 0.8734, 0.9639], ["Ge", 0.8451, 0.3216, 0.9534], ["Ba", 0.2122, 0.8853, 0.8793], ["N", 0.3802, 0.8056, 0.8469], ["Ba", 0.1309, 0.6549, 0.6176], ["O", 0.9688, 0.7942, 0.6277], ["O", 0.7351, 0.7, 0.9076], ["O", 0.2167, 0.8003, 0.7313], ["Ba", 0.8206, 0.6159, 0.6677], ["O", 0.0247, 0.8797, 0.9183], ["O", 0.5972, 0.2551, 0.7494], ["Ba", 0.2002, 0.2709, 0.9458], ["Ba", 0.4564, 0.5972, 0.8249], ["Ba", 0.6365, 0.0915, 0.9031], ["N", 0.0628, 0.9674, 0.7191], ["Ba", 0.6863, 0.4118, 0.8326], ["O", 0.7574, 0.8913, 0.7237], ["Ge", 0.478, 0.817, 0.5949], ["O", 0.0601, 0.2301, 0.7304], ["O", 0.0118, 0.1852, 0.6282], ["N", 0.242, 0.0565, 0.8384], ["O", 0.8695, 0.5911, 0.8703], ["O", 0.7068, 0.3662, 0.5841], ["Ba", 0.9792, 0.1991, 0.7788], ["N", 0.1493, 0.8516, 0.5829], ["Ba", 0.3709, 0.8488, 0.6667], ["Ba", 0.0036, 0.6412, 0.7667], ["O", 0.0847, 0.6697, 0.924], ["O", 0.872, 0.6768, 0.9609], ["Ge", 0.2947, 0.2332, 0.8465], ["O", 0.7018, 0.3314, 0.9669], ["Ge", 0.286, 0.8065, 0.8197], ["O", 0.3248, 0.0328, 0.6951], ["O", 0.6934, 0.8564, 0.9649], ["O", 0.3303, 0.658, 0.5815], ["Ge", 0.3478, 0.0119, 0.9505], ["O", 0.4889, 0.9987, 0.9632], ["N", 0.0922, 0.3729, 0.8325], ["O", 0.1659, 0.4707, 0.6461], ["O", 0.7705, 0.6099, 0.7924], ["O", 0.9945, 0.0266, 0.9643], ["N", 0.8392, 0.1657, 0.9649], ["Ge", 0.7714, 0.6717, 0.874], ["O", 0.1908, 0.4824, 0.9203], ["Ge", 0.8362, 0.0132, 0.9525], ["O", 0.9934, 0.4938, 0.5805], ["Ge", 0.1468, 0.5715, 0.9432], ["O", 0.6182, 0.5935, 0.8574], ["Ba", 0.0425, 0.0062, 0.6592], ["O", 0.8852, 0.8642, 0.767], ["N", 0.4659, 0.9693, 0.584], ["Ba", 0.5868, 0.4761, 0.7375], ["Ge", 0.8766, 0.884, 0.9063], ["O", 0.4331, 0.7633, 0.6272], ["O", 0.5618, 0.3127, 0.6864], ["O", 0.6484, 0.2169, 0.8023], ["O", 0.7259, 0.8377, 0.8115], ["Ba", 0.6557, 0.4634, 0.9343], ["Ba", 0.9947, 0.8871, 0.8219], ["O", 0.1672, 0.1303, 0.7687], ["Ge", 0.033, 0.7732, 0.9443], ["N", 0.8251, 0.0017, 0.9171], ["Ba", 0.489, 0.8451, 0.7486], ["O", 0.3268, 0.9952, 0.6298], ["Ge", 0.9888, 0.156, 0.5939], ["O", 0.3258, 0.2568, 0.722], ["N", 0.9789, 0.9941, 0.5833], ["O", 0.5402, 0.4982, 0.5797], ["N", 0.0066, 0.4686, 0.965], ["N", 0.8687, 0.3636, 0.6305], ["O", 0.4976, 0.653, 0.7028], ["Ba", 0.232, 0.425, 0.6938], ["O", 0.4752, 0.4954, 0.9608], ["Ge", 0.6911, 0.521, 0.5945], ["Ge", 0.6481, 0.811, 0.6944], ["Ge", 0.8596, 0.3419, 0.5956], ["O", 0.5972, 0.9393, 0.6922], ["O", 0.3725, 0.0257, 0.9168]]}, "structure_after_r2scan": {"lattice_angstrom": [[9.567, 5.524, 0.0], [-9.567, 5.524, 0.0], [0.0, 0.0, 51.378]], "sites_fractional": [["Ga", 0.9988, 0.499, 0.5447], ["Ga", 0.1651, 0.8356, 0.5458], ["Ga", 0.0014, 0.0023, 0.546], ["Ga", 0.1685, 0.3348, 0.5455], ["Ga", 0.3316, 0.6651, 0.5453], ["Ga", 0.336, 0.1675, 0.5476], ["Ga", 0.5047, 0.5021, 0.5455], ["Ga", 0.6638, 0.8326, 0.5472], ["Ga", 0.4981, 0.9975, 0.5469], ["Ga", 0.6671, 0.33, 0.547], ["Ga", 0.8355, 0.6727, 0.544], ["Ga", 0.8332, 0.1647, 0.5461], ["N", 0.1649, 0.6674, 0.5338], ["N", 0.3339, 0.0012, 0.5336], ["N", 0.1706, 0.1684, 0.5338], ["N", 0.3356, 0.4999, 0.5338], ["N", 0.4984, 0.8324, 0.5332], ["N", 0.5025, 0.3325, 0.5344], ["N", 0.6672, 0.6699, 0.533], ["N", 0.8319, 0.9979, 0.5339], ["N", 0.6661, 0.1643, 0.534], ["N", 0.8307, 0.5006, 0.5339], ["N", 0.0022, 0.8378, 0.5324], ["N", 0.0009, 0.3334, 0.5329], ["Ga", 0.1667, 0.6672, 0.4956], ["Ga", 0.3338, 0.0006, 0.4959], ["Ga", 0.1677, 0.1667, 0.4959], ["Ga", 0.3335, 0.4999, 0.4956], ["Ga", 0.5003, 0.8338, 0.4957], ["Ga", 0.5002, 0.3326, 0.4961], ["Ga", 0.6665, 0.6677, 0.4954], ["Ga", 0.8328, 0.9993, 0.4959], ["Ga", 0.6663, 0.1659, 0.4959], ["Ga", 0.8324, 0.4997, 0.4956], ["Ga", 0.0009, 0.8346, 0.495], ["Ga", 0.0002, 0.333, 0.4953], ["N", 0.0, 0.5, 0.4831], ["N", 0.1667, 0.8333, 0.4831], ["N", 0.0, 0.0, 0.4831], ["N", 0.1667, 0.3333, 0.4831], ["N", 0.3333, 0.6667, 0.4831], ["N", 0.3333, 0.1667, 0.4831], ["N", 0.5, 0.5, 0.4831], ["N", 0.6667, 0.8333, 0.4831], ["N", 0.5, 0.0, 0.4831], ["N", 0.6667, 0.3333, 0.4831], ["N", 0.8333, 0.6667, 0.4831], ["N", 0.8333, 0.1667, 0.4831], ["Ga", 0.0, 0.5, 0.445], ["Ga", 0.1667, 0.8333, 0.445], ["Ga", 0.0, 0.0, 0.445], ["Ga", 0.1667, 0.3333, 0.445], ["Ga", 0.3333, 0.6667, 0.445], ["Ga", 0.3333, 0.1667, 0.445], ["Ga", 0.5, 0.5, 0.445], ["Ga", 0.6667, 0.8333, 0.445], ["Ga", 0.5, 0.0, 0.445], ["Ga", 0.6667, 0.3333, 0.445], ["Ga", 0.8333, 0.6667, 0.445], ["Ga", 0.8333, 0.1667, 0.445], ["N", 0.1667, 0.6667, 0.4325], ["N", 0.3333, 1.0, 0.4325], ["N", 0.1667, 0.1667, 0.4325], ["N", 0.3333, 0.5, 0.4325], ["N", 0.5, 0.8333, 0.4325], ["N", 0.5, 0.3333, 0.4325], ["N", 0.6667, 0.6667, 0.4325], ["N", 0.8333, 1.0, 0.4325], ["N", 0.6667, 0.1667, 0.4325], ["N", 0.8333, 0.5, 0.4325], ["N", 0.0, 0.8333, 0.4325], ["N", 1.0, 0.3333, 0.4325], ["Ga", 0.1667, 0.6667, 0.3944], ["Ga", 0.3333, 1.0, 0.3944], ["Ga", 0.1667, 0.1667, 0.3944], ["Ga", 0.3333, 0.5, 0.3944], ["Ga", 0.5, 0.8333, 0.3944], ["Ga", 0.5, 0.3333, 0.3944], ["Ga", 0.6667, 0.6667, 0.3944], ["Ga", 0.8333, 1.0, 0.3944], ["Ga", 0.6667, 0.1667, 0.3944], ["Ga", 0.8333, 0.5, 0.3944], ["Ga", 0.0, 0.8333, 0.3944], ["Ga", 1.0, 0.3333, 0.3944], ["N", 0.0, 0.5, 0.382], ["N", 0.1667, 0.8333, 0.382], ["N", 0.0, 0.0, 0.382], ["N", 0.1667, 0.3333, 0.382], ["N", 0.3333, 0.6667, 0.382], ["N", 0.3333, 0.1667, 0.382], ["N", 0.5, 0.5, 0.382], ["N", 0.6667, 0.8333, 0.382], ["N", 0.5, 0.0, 0.382], ["N", 0.6667, 0.3333, 0.382], ["N", 0.8333, 0.6667, 0.382], ["N", 0.8333, 0.1667, 0.382], ["Ga", 0.0, 0.5, 0.3439], ["Ga", 0.1667, 0.8333, 0.3439], ["Ga", 0.0, 0.0, 0.3439], ["Ga", 0.1667, 0.3333, 0.3439], ["Ga", 0.3333, 0.6667, 0.3439], ["Ga", 0.3333, 0.1667, 0.3439], ["Ga", 0.5, 0.5, 0.3439], ["Ga", 0.6667, 0.8333, 0.3439], ["Ga", 0.5, 0.0, 0.3439], ["Ga", 0.6667, 0.3333, 0.3439], ["Ga", 0.8333, 0.6667, 0.3439], ["Ga", 0.8333, 0.1667, 0.3439], ["N", 0.1667, 0.6667, 0.3314], ["N", 0.3333, 1.0, 0.3314], ["N", 0.1667, 0.1667, 0.3314], ["N", 0.3333, 0.5, 0.3314], ["N", 0.5, 0.8333, 0.3314], ["N", 0.5, 0.3333, 0.3314], ["N", 0.6667, 0.6667, 0.3314], ["N", 0.8333, 1.0, 0.3314], ["N", 0.6667, 0.1667, 0.3314], ["N", 0.8333, 0.5, 0.3314], ["N", 0.0, 0.8333, 0.3314], ["N", 1.0, 0.3333, 0.3314], ["H", 0.3333, 1.0, 0.3116], ["H", 0.1667, 0.1667, 0.3116], ["H", 0.3333, 0.5, 0.3116], ["H", 0.5, 0.8333, 0.3116], ["H", 0.6667, 0.6667, 0.3116], ["H", 0.6667, 0.1667, 0.3116], ["H", 0.8333, 0.5, 0.3116], ["H", 0.0, 0.8333, 0.3116], ["H", 1.0, 0.3333, 0.3116], ["Ga", 0.0008, 0.4984, 0.002], ["Ga", 0.1689, 0.8391, 0.0008], ["Ga", 0.0026, 0.0038, 0.0008], ["Ga", 0.1665, 0.3364, 0.9957], ["Ga", 0.3261, 0.6649, 0.9999], ["Ga", 0.3359, 0.1695, 1.0], ["Ga", 0.4959, 0.5016, 0.9978], ["Ga", 0.6683, 0.8337, 0.0013], ["Ga", 0.5024, 0.001, 0.9997], ["Ga", 0.6682, 0.3322, 0.0027], ["Ga", 0.8386, 0.6682, 0.9988], ["Ga", 0.8357, 0.1678, 0.0024], ["N", 0.165, 0.6701, 0.0129], ["N", 0.3374, 0.0035, 0.0127], ["N", 0.1699, 0.1669, 0.0123], ["N", 0.3345, 0.5042, 0.0122], ["N", 0.498, 0.8313, 0.0115], ["N", 0.5014, 0.3374, 0.0117], ["N", 0.6691, 0.6653, 0.0109], ["N", 0.8341, 0.9996, 0.0135], ["N", 0.6657, 0.1639, 0.0137], ["N", 0.8346, 0.5029, 0.013], ["N", 0.9992, 0.8346, 0.0123], ["N", 0.001, 0.3333, 0.0139], ["Ga", 0.1668, 0.6672, 0.0508], ["Ga", 0.3341, 0.0011, 0.0505], ["Ga", 0.1673, 0.1678, 0.0501], ["Ga", 0.3328, 0.4997, 0.0498], ["Ga", 0.499, 0.8327, 0.0502], ["Ga", 0.4994, 0.3342, 0.0502], ["Ga", 0.6668, 0.6654, 0.0498], ["Ga", 0.8339, 0.0002, 0.0511], ["Ga", 0.6664, 0.1657, 0.0512], ["Ga", 0.8341, 0.5012, 0.0508], ["Ga", 0.9996, 0.8335, 0.0504], ["Ga", 0.0014, 0.3333, 0.0509], ["N", 0.0, 0.5, 0.063], ["N", 0.1667, 0.8333, 0.063], ["N", 0.0, 0.0, 0.063], ["N", 0.1667, 0.3333, 0.063], ["N", 0.3333, 0.6667, 0.063], ["N", 0.3333, 0.1667, 0.063], ["N", 0.5, 0.5, 0.063], ["N", 0.6667, 0.8333, 0.063], ["N", 0.5, 0.0, 0.063], ["N", 0.6667, 0.3333, 0.063], ["N", 0.8333, 0.6667, 0.063], ["N", 0.8333, 0.1667, 0.063], ["Ga", 0.0, 0.5, 0.1011], ["Ga", 0.1667, 0.8333, 0.1011], ["Ga", 0.0, 0.0, 0.1011], ["Ga", 0.1667, 0.3333, 0.1011], ["Ga", 0.3333, 0.6667, 0.1011], ["Ga", 0.3333, 0.1667, 0.1011], ["Ga", 0.5, 0.5, 0.1011], ["Ga", 0.6667, 0.8333, 0.1011], ["Ga", 0.5, 0.0, 0.1011], ["Ga", 0.6667, 0.3333, 0.1011], ["Ga", 0.8333, 0.6667, 0.1011], ["Ga", 0.8333, 0.1667, 0.1011], ["N", 0.1667, 0.6667, 0.1136], ["N", 0.3333, 1.0, 0.1136], ["N", 0.1667, 0.1667, 0.1136], ["N", 0.3333, 0.5, 0.1136], ["N", 0.5, 0.8333, 0.1136], ["N", 0.5, 0.3333, 0.1136], ["N", 0.6667, 0.6667, 0.1136], ["N", 0.8333, 1.0, 0.1136], ["N", 0.6667, 0.1667, 0.1136], ["N", 0.8333, 0.5, 0.1136], ["N", 0.0, 0.8333, 0.1136], ["N", 1.0, 0.3333, 0.1136], ["Ga", 0.1667, 0.6667, 0.1516], ["Ga", 0.3333, 1.0, 0.1516], ["Ga", 0.1667, 0.1667, 0.1516], ["Ga", 0.3333, 0.5, 0.1516], ["Ga", 0.5, 0.8333, 0.1516], ["Ga", 0.5, 0.3333, 0.1516], ["Ga", 0.6667, 0.6667, 0.1516], ["Ga", 0.8333, 1.0, 0.1516], ["Ga", 0.6667, 0.1667, 0.1516], ["Ga", 0.8333, 0.5, 0.1516], ["Ga", 0.0, 0.8333, 0.1516], ["Ga", 1.0, 0.3333, 0.1516], ["N", 0.0, 0.5, 0.1641], ["N", 0.1667, 0.8333, 0.1641], ["N", 0.0, 0.0, 0.1641], ["N", 0.1667, 0.3333, 0.1641], ["N", 0.3333, 0.6667, 0.1641], ["N", 0.3333, 0.1667, 0.1641], ["N", 0.5, 0.5, 0.1641], ["N", 0.6667, 0.8333, 0.1641], ["N", 0.5, 0.0, 0.1641], ["N", 0.6667, 0.3333, 0.1641], ["N", 0.8333, 0.6667, 0.1641], ["N", 0.8333, 0.1667, 0.1641], ["Ga", 0.0, 0.5, 0.2022], ["Ga", 0.1667, 0.8333, 0.2022], ["Ga", 0.0, 0.0, 0.2022], ["Ga", 0.1667, 0.3333, 0.2022], ["Ga", 0.3333, 0.6667, 0.2022], ["Ga", 0.3333, 0.1667, 0.2022], ["Ga", 0.5, 0.5, 0.2022], ["Ga", 0.6667, 0.8333, 0.2022], ["Ga", 0.5, 0.0, 0.2022], ["Ga", 0.6667, 0.3333, 0.2022], ["Ga", 0.8333, 0.6667, 0.2022], ["Ga", 0.8333, 0.1667, 0.2022], ["N", 0.1667, 0.6667, 0.2147], ["N", 0.3333, 1.0, 0.2147], ["N", 0.1667, 0.1667, 0.2147], ["N", 0.3333, 0.5, 0.2147], ["N", 0.5, 0.8333, 0.2147], ["N", 0.5, 0.3333, 0.2147], ["N", 0.6667, 0.6667, 0.2147], ["N", 0.8333, 1.0, 0.2147], ["N", 0.6667, 0.1667, 0.2147], ["N", 0.8333, 0.5, 0.2147], ["N", 0.0, 0.8333, 0.2147], ["N", 1.0, 0.3333, 0.2147], ["H", 0.3333, 1.0, 0.2345], ["H", 0.1667, 0.1667, 0.2345], ["H", 0.3333, 0.5, 0.2345], ["H", 0.5, 0.8333, 0.2345], ["H", 0.6667, 0.6667, 0.2345], ["H", 0.6667, 0.1667, 0.2345], ["H", 0.8333, 0.5, 0.2345], ["H", 0.0, 0.8333, 0.2345], ["H", 1.0, 0.3333, 0.2345], ["Ba", 0.3583, 0.482, 0.6169], ["Ge", 0.1573, 0.8734, 0.7109], ["Ge", 0.8743, 0.8387, 0.7322], ["O", 0.6308, 0.8251, 0.5827], ["Ba", 0.9545, 0.4244, 0.8814], ["O", 0.5531, 0.6689, 0.7752], ["Ge", 0.7135, 0.2507, 0.7695], ["Ba", 0.3744, 0.1236, 0.7833], ["Ba", 0.5543, 0.2388, 0.6318], ["Ge", 0.7223, 0.7524, 0.7877], ["O", 0.3511, 0.1671, 0.9627], ["O", 0.0894, 0.7802, 0.6824], ["O", 0.162, 0.3229, 0.5818], ["O", 0.8282, 0.6665, 0.7265], ["O", 0.273, 0.2279, 0.6729], ["O", 0.6803, 0.0848, 0.7577], ["Ge", 0.3225, 0.9917, 0.5951], ["O", 0.4071, 0.2915, 0.8234], ["O", 0.8893, 0.3617, 0.761], ["O", 0.2947, 0.662, 0.963], ["O", 0.4065, 0.9073, 0.7955], ["O", 0.3596, 0.1587, 0.5838], ["O", 0.8484, 0.7224, 0.579], ["N", 0.8552, 0.1797, 0.5831], ["Ge", 0.99, 0.325, 0.6454], ["O", 0.1163, 0.734, 0.8096], ["Ba", 0.6271, 0.0181, 0.8313], ["O", 0.9602, 0.247, 0.6761], ["Ge", 0.3757, 0.2008, 0.6951], ["O", 0.7586, 0.8081, 0.6745], ["N", 0.1334, 0.4017, 0.8091], ["O", 0.6037, 0.4933, 0.631], ["O", 0.7234, 0.2251, 0.8653], ["Ge", 0.9958, 0.8572, 0.5954], ["Ba", 0.7767, 0.1662, 0.7101], ["O", 0.8675, 0.8556, 0.8721], ["Ba", 0.4921, 0.6916, 0.9347], ["O", 0.8065, 0.3297, 0.9207], ["Ge", 0.1376, 0.1321, 0.7371], ["N", 0.1757, 0.8702, 0.9642], ["Ge", 0.84, 0.3214, 0.9539], ["Ba", 0.2114, 0.8496, 0.8838], ["N", 0.3608, 0.7861, 0.8482], ["Ba", 0.123, 0.6497, 0.6158], ["O", 0.9736, 0.8055, 0.6281], ["O", 0.7267, 0.6888, 0.9084], ["O", 0.2013, 0.7955, 0.7358], ["Ba", 0.8116, 0.6165, 0.6647], ["O", 0.0157, 0.8641, 0.9176], ["O", 0.5977, 0.2992, 0.7572], ["Ba", 0.1813, 0.236, 0.9381], ["Ba", 0.4275, 0.605, 0.8281], ["Ba", 0.6305, 0.0885, 0.9064], ["N", 0.0536, 0.9593, 0.7205], ["Ba", 0.6718, 0.4031, 0.8326], ["O", 0.7444, 0.8824, 0.7247], ["Ge", 0.4799, 0.8187, 0.5947], ["O", 0.0403, 0.2131, 0.7307], ["O", 0.0316, 0.205, 0.628], ["N", 0.2653, 0.9942, 0.8353], ["O", 0.8607, 0.5979, 0.867], ["O", 0.6863, 0.3125, 0.5837], ["Ba", 0.9291, 0.1455, 0.7791], ["N", 0.1522, 0.8528, 0.583], ["Ba", 0.3583, 0.8459, 0.6653], ["Ba", 0.9842, 0.6267, 0.7663], ["O", 0.086, 0.6652, 0.9245], ["O", 0.8655, 0.6727, 0.9609], ["Ge", 0.2906, 0.1621, 0.8458], ["O", 0.6926, 0.3245, 0.9672], ["Ge", 0.2877, 0.8442, 0.8226], ["O", 0.3255, 0.0219, 0.7004], ["O", 0.6861, 0.8553, 0.965], ["O", 0.3294, 0.6624, 0.5815], ["Ge", 0.3421, 0.0085, 0.9514], ["O", 0.4849, 0.9967, 0.9634], ["N", 0.0902, 0.3884, 0.829], ["O", 0.1558, 0.4802, 0.6497], ["O", 0.7733, 0.6349, 0.7995], ["O", 0.9865, 0.0167, 0.9643], ["N", 0.8301, 0.1624, 0.9648], ["Ge", 0.7525, 0.6656, 0.8741], ["O", 0.1773, 0.4705, 0.9205], ["Ge", 0.8314, 0.0108, 0.953], ["O", 0.9811, 0.4875, 0.5807], ["Ge", 0.1401, 0.5586, 0.9446], ["O", 0.5943, 0.5848, 0.8588], ["Ba", 0.0252, 0.0088, 0.6597], ["O", 0.8732, 0.8611, 0.7669], ["N", 0.4684, 0.97, 0.5839], ["Ba", 0.5684, 0.4885, 0.7361], ["Ge", 0.8682, 0.8743, 0.9073], ["O", 0.4378, 0.7661, 0.6272], ["O", 0.5536, 0.3028, 0.6909], ["O", 0.6929, 0.2311, 0.8033], ["O", 0.7496, 0.8818, 0.8108], ["Ba", 0.6352, 0.4454, 0.9346], ["Ba", 0.9804, 0.8518, 0.8252], ["O", 0.1495, 0.1224, 0.7707], ["Ge", 0.027, 0.763, 0.9448], ["N", 0.8265, 0.0006, 0.9175], ["Ba", 0.4708, 0.839, 0.7506], ["O", 0.3275, 0.9941, 0.6296], ["Ge", 0.0085, 0.1726, 0.5937], ["O", 0.3162, 0.2431, 0.7259], ["N", 0.0067, 0.0166, 0.5837], ["O", 0.5253, 0.5061, 0.581], ["N", 0.991, 0.4784, 0.9652], ["N", 0.8607, 0.3587, 0.6305], ["O", 0.4902, 0.6412, 0.7051], ["Ba", 0.215, 0.4092, 0.6946], ["O", 0.4919, 0.5082, 0.9616], ["Ge", 0.6821, 0.5324, 0.5979], ["Ge", 0.634, 0.8025, 0.6955], ["Ge", 0.847, 0.3295, 0.5952], ["O", 0.5765, 0.9245, 0.6935], ["O", 0.3679, 0.0219, 0.9175]]}, "definitions": "The barrier for holes is the channel's valence edge less the insulator's, and that for electrons is the insulator's conduction edge less the channel's. By our own rule, the glass's valence edge passes over one filled level for every 20 anions, which in oxides usually puts it 0.2 to 0.7 eV under the highest, and with nitrogen can put it further. Its conduction edge passes over up to as many empty levels that are spread over fewer than ten atoms.", "notes_on_the_results": {"why_null": "Most of this design's stacks have no gap, so charge can cross their interfaces and pin the line-up. The mean barriers are left null, as are those of each stack with no gap."}, "run_times": ["r²SCAN and HSE06 on the channel's crystal (4 atoms): 11 s on 16 vCPUs (Intel Xeon).", "melt, quench and vibrations of the glass with PET-MAD, 6 runs (104 atoms): 1,590 to 1,900 s each on 4 vCPUs (AMD EPYC).", "r²SCAN relaxation of the glass in the DFT code, 5 runs (104 atoms): 403 to 1,474 s each on 16 vCPUs (AMD EPYC, Intel Xeon).", "levels of the glass in the DFT code, once with HSE06 and twice with dielectric-dependent PBE0, 5 runs (104 atoms): 392 to 840 s each on 16 vCPUs (AMD EPYC, Intel Xeon).", "r²SCAN relaxation of the glass in the DFT code, with no result: 1,217 s on 16 vCPUs (Intel Xeon).", "melt and quench of the insulator on the channel with PET-MAD, 10 runs (285 atoms): 791 to 2,849 s each on 16 vCPUs (AMD EPYC, Intel Xeon).", "r²SCAN relaxation of the stack in the DFT code, 10 runs (375 atoms): 544 to 3,599 s each on 16 vCPUs (AMD EPYC, Intel Xeon)."]}